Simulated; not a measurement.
{"formula": "Ta2Pt3Se8", "space_group": "Pbam", "property": "point defect", "of": {"defect": "V on Ta's site"}, "method": {"name": "HSE06 supercell at one k-point, with the atoms held where r²SCAN left them after a search in PBEsol, and corrected for its size", "program": "VASP 6.6.1, with our DFT code for the band gap and the permittivities, and pydefect 0.10.1 for the correction", "known_error": "Twelve levels of V to Ni in five semiconductors, none an oxide or halide, lay 0.2 eV too near the valence band on average and up to 0.75."}, "notes": ["Charges from +2 to −2 were calculated, in a supercell of 78 atoms whose images lie 10.8 Å apart. There, at one mean-value k-point, away from Γ, VASP relaxed 22 defect structures with PBEsol, and then, with r²SCAN, the best at each charge that the defect held. A relaxation stops, often at its first step in the second functional, once it is predicted to gain under 4 meV more in the first or 8 meV in the second, and that gain is counted. One that runs out of steps may have up to 50 meV left. The size correction (after Kumagai and Oba) uses a static permittivity of 11.7 to 18.6 by axis.", "Where V has a partly filled d or f shell, its levels are less sure, since its structures and spins come from semilocal functionals, and a hybrid too can misplace such a shell.", "An electron that might trap itself beside it wasn't sought. Only the nearest neighbours are listed, so longer bonds may be left out."], "values": {"host_band_gap_eV": 1.17}, "structure": {"cell": {"a": 11.07, "b": 15.297, "c": 3.587}, "sites": [["Pt", "2a", 0, 0, 0], ["Pt", "4g", 0.1441, 0.2778, 0], ["Ta", "4h", 0.2006, 0.8749, 0.5], ["Se", "4g", 0.0308, 0.8418, 0], ["Se", "4g", 0.2216, 0.9996, 0], ["Se", "4h", 0.0667, 0.3747, 0.5], ["Se", "4h", 0.2347, 0.7085, 0.5]], "relaxed_in": "r²SCAN", "starting_structure": "a calculated one from the Materials Project"}, "ground_state": {"method": "r²SCAN", "program": "our DFT code", "energy_above_hull_meV_per_atom": 0, "magnetic_order": "none"}, "notes_on_the_results": {"notes": ["VASP then ran HSE06 on two of the defect's structures and on the perfect cell, with the atoms held. Those are the states that were stable in r²SCAN or might become so, with any other spin that lay lowest in PBEsol but that neither of the two could hold, and the hybrid hasn't tested any other charge. The valence-band top is the perfect cell's highest level, moved by r²SCAN's step from its k-point to the true top, and the gap of 1.2 eV is HSE06's by our DFT code. These values leave out spin–orbit coupling, which narrows the ground state's gap by 0.05 eV.", "As the Fermi level rises through the gap, the defect's charge goes from 0 to −1. (0/−1) lies 0.72 eV above the valence-band top and 0.45 eV below the conduction-band bottom. No positive state was found to be stable in the gap.", "Counting from the valence-band top, the study from r²SCAN's energies, in the same gap, has (0/−1) at 1.01 eV.", "At a charge of 0, it has 6 Se at 2.46 to 2.57 Å and 2 Pt at 2.87 Å, where Ta had 6 Se at 2.57 to 2.65 Å and 2 Pt at 2.90 Å. At a charge of −1, with one unpaired electron and 73% of the atoms' spin on one V, it has 6 Se at 2.48 to 2.61 Å and 2 Pt at 2.87 Å, where Ta had 6 Se at 2.57 to 2.65 Å and 2 Pt at 2.90 Å.", "The remaining notes are on the crystal's structure and ground state.", "At its size, the gap in r²SCAN is typically 20 to 40% too narrow, by our tests, and can be under half the real one."]}, "run_times": {"this_property": ["Our DFT code, r²SCAN single point (26 atoms, 20 k-points): 24 s on 4 vCPUs (AMD EPYC).", "Our DFT code, HSE06 single point with band energies (26 atoms, 24 k-points, bands at 2 k-points): 5.2 min on 32 vCPUs (AMD EPYC).", "Our DFT code, HSE06 single point (26 atoms, 24 k-points): 4.2 min on 32 vCPUs (AMD EPYC).", "Our DFT code, r²SCAN single point with band energies (26 atoms, 32 k-points, bands at 4 k-points): 42 s on 4 vCPUs (AMD EPYC).", "Our DFT code, r²SCAN DFPT Γ-point phonons, permittivity and Born charges with their ground state (26 atoms, 40 k-points, further k-points of its own for the field's response): 15 s on one H100 GPU.", "pydefect, finite-size charge corrections, 20 runs: 2 to 3 s each on 4 vCPUs, summing to 43 s.", "Its runs, timed or not, include those on the perfect crystal, and the semilocal search for the defect's structures."]}}